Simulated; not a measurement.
{"material": "amorphous Hf₃₃Al₂₄La₂₃Y₂₀ oxynitride with 35% N", "family": "amorphous high-κ oxides", "design": {"base": "Hf", "second": "La", "second_percent": 23, "third": "Y", "third_percent": 20, "fourth": "Al", "fourth_percent": 24, "nitrogen": 35}, "nominal_atomic_percent": {"Al": 9.93, "Hf": 13.65, "La": 9.52, "N": 20.52, "O": 38.11, "Y": 8.27}, "method": "One cell of this glass, which learned potentials quenched from the melt and DFT then relaxed. One cell's values scatter about the glass's. Springs kept the hot anions from pairing. So fast a quench leaves more disorder than a real glass has, and the composition may really crystallise or unmix. VASP then calculated the cells in r²SCAN+rVV10 at one k-point, without spin. A cell counts as relaxed if no force is over 0.15 eV/Å. A learned potential proposes how the ions follow a strain or a field, and directions in which it slides are pinned. That can leave one cell's modulus a fifth too high. The moduli are Voigt's averages, an upper bound. Neighbours are counted within 1.32 times the cation's usual distance to its three nearest anions, and their means are over the cations. The mean bond length averages each kind of bond's median. The formation energy is from the elements' crystals and molecules, whose runs had their own cutoff and k-meshes, with no correction. The electrons' responses are plain r²SCAN's. The spectrum is of independent electrons on a finer mesh, with the empty bands raised by HSE06's shift. Tauc's line is fitted where α is 30,000 to 200,000 per cm, and no gap is given where it ends well below the cells' lowest transitions. The index is at 633 nm, from ε∞ in a finite field, with that spectrum's dispersion.", "check_against_measurements": {"summary": "Against measurements on dense films and bulk glasses of oxides and oxynitrides, this method's mean error, and its root-mean-square error in a change, were: density 1% low and 5% (45 cases); Young's modulus 18% low and 21% (29 cases); index 1% high and 3% (34 cases); dielectric constant κ 3% low and 37% (76 cases); Tauc gap 13% low and 23% (31 cases, and 1 with no value). Over amorphous materials of all sorts, they were 1% high and 2% for 50 bond lengths, and 1% high and 13% for 53 coordination numbers. No formation energy or thermal conductivity was compared.", "properties": {"density": {"bar": "met", "least_change_taken_as_resolved": "12%"}, "Young's modulus": {"bar": "missed, with an error in a change of 21% (23% among films), against a bar of 11% and 64% for predicting no change", "least_change_taken_as_resolved": "26%"}, "refractive index": {"bar": "missed, with an error in a change of 4.1% among films, against a bar of 3.5% and 19% for predicting no change", "least_change_taken_as_resolved": "7%"}, "dielectric constant κ": {"bar": "missed, with an error in a change of 37% (45% among films), against a bar of 15% and 90% for predicting no change", "least_change_taken_as_resolved": "57%"}, "Tauc gap": {"bar": "missed, with an error in a change of 23%, against a bar of 9% and 39% for predicting no change", "least_change_taken_as_resolved": "26%"}, "mean bond length": {"bar": "missed, with an error in a change of 2.7% among films, against a bar of 2% and 22% for predicting no change", "least_change_taken_as_resolved": "4%"}, "mean coordination number": {"bar": "missed, with an error in a change of 13% (15% among films), against a bar of 10% and 69% for predicting no change", "least_change_taken_as_resolved": "17%"}}}, "atoms_in_the_cell": {"Al": 10, "Hf": 14, "La": 10, "N": 21, "O": 40, "Y": 9}, "density_g_per_cm3": 6.597, "youngs_modulus_gpa": 111.973, "mean_coordination": 5.628, "mean_bond_length_angstrom": 2.224, "formation_energy_ev_per_atom": -2.886, "static_dielectric_constant": 22.362, "refractive_index": 2.21, "tauc_gap_ev": 3.602, "bulk_modulus_gpa": 90.658, "shear_modulus_gpa": 43.262, "electronic_dielectric_constant": 4.643, "hse06_gap_between_levels_at_gamma_ev": 3.279, "failures": [], "structure_from_the_learned_potential": {"cubic_cell_side_angstrom": 11.423, "positions_angstrom": {"Al": [[3.691, 6.663, 0.386], [7.76, 2.96, 1.152], [10.381, 6.767, 4.029], [6.937, 6.096, 1.006], [2.893, 3.47, 7.086], [10.379, 10.781, 0.257], [1.052, 2.637, 4.61], [4.013, 9.453, 1.641], [6.448, 1.534, 10.123], [1.287, 11.069, 5.426]], "Hf": [[6.563, 7.389, 9.752], [2.856, 2.106, 9.374], [2.027, 10.628, 10.965], [2.462, 3.84, 1.408], [9.994, 10.017, 5.731], [1.24, 5.394, 9.857], [0.05, 11.018, 8.533], [9.773, 1.805, 6.792], [3.963, 1.396, 5.556], [6.884, 11.347, 5.37], [10.967, 7.881, 9.123], [5.224, 10.746, 8.587], [9.193, 3.977, 4.59], [8.365, 9.71, 8.917]], "La": [[4.47, 8.953, 5.271], [4.668, 1.106, 1.806], [6.61, 3.179, 7.206], [10.47, 5.177, 1.062], [8.093, 6.812, 6.51], [1.081, 8.583, 2.432], [9.9, 1.051, 2.883], [4.614, 6.064, 7.263], [5.968, 3.71, 3.675], [2.605, 5.429, 4.166]], "N": [[11.222, 0.138, 6.522], [4.315, 3.478, 5.676], [7.025, 11.321, 9.424], [3.172, 6.058, 10.103], [10.098, 10.088, 9.916], [5.201, 11.274, 6.566], [11.301, 6.879, 10.878], [1.679, 3.654, 8.63], [8.888, 7.553, 8.706], [8.336, 2.812, 2.978], [10.641, 2.534, 4.966], [9.143, 3.682, 7.316], [5.248, 8.449, 8.499], [2.857, 5.758, 1.758], [2.127, 1.091, 4.654], [6.672, 1.562, 0.533], [5.509, 6.515, 11.363], [9.069, 10.221, 1.438], [1.344, 0.778, 9.899], [7.492, 8.89, 10.619], [0.874, 6.632, 8.105]], "O": [[6.474, 9.682, 4.38], [3.681, 10.326, 9.844], [10.698, 4.502, 9.441], [5.914, 7.043, 5.768], [10.111, 5.76, 5.621], [4.802, 1.29, 9.428], [3.027, 10.949, 1.269], [6.86, 3.168, 9.579], [8.307, 6.07, 11.26], [7.902, 1.46, 6.251], [6.657, 5.637, 8.504], [5.634, 1.221, 4.195], [3.524, 2.955, 11.227], [1.268, 3.586, 3.074], [8.227, 10.088, 6.828], [3.024, 1.671, 7.363], [3.24, 8.425, 0.367], [8.837, 11.008, 4.369], [10.22, 1.23, 8.73], [0.288, 9.871, 4.445], [1.233, 9.399, 9.398], [7.357, 4.542, 5.324], [3.97, 3.146, 2.595], [10.398, 7.576, 2.333], [0.474, 9.956, 0.672], [0.75, 6.933, 4.273], [9.121, 3.412, 0.046], [10.633, 1.053, 0.632], [9.426, 8.158, 4.829], [4.318, 3.894, 8.323], [10.946, 9.109, 7.339], [7.561, 7.315, 2.063], [6.637, 4.387, 1.373], [9.805, 5.273, 3.232], [3.426, 8.764, 3.139], [2.34, 9.834, 6.198], [1.583, 3.909, 5.84], [3.071, 7.015, 5.854], [5.567, 10.209, 1.657], [0.872, 3.974, 0.113]], "Y": [[1.141, 7.985, 6.207], [3.122, 8.206, 9.389], [5.01, 4.419, 10.351], [8.584, 4.66, 9.533], [9.285, 8.05, 0.32], [11.272, 4.659, 7.219], [8.145, 9.022, 3.16], [11.033, 2.426, 10.378], [7.183, 10.708, 0.357]]}}, "structure_relaxed_by_dft": {"cubic_cell_side_angstrom": 11.404, "positions_angstrom": {"Al": [[3.681, 6.717, 0.318], [7.757, 2.964, 1.144], [10.381, 6.742, 4.022], [6.904, 6.093, 1.004], [2.863, 3.445, 7.089], [10.381, 10.754, 0.27], [1.046, 2.623, 4.596], [4.001, 9.491, 1.661], [6.461, 1.53, 10.101], [1.296, 11.013, 5.427]], "Hf": [[6.541, 7.401, 9.725], [2.879, 2.104, 9.371], [2.041, 10.585, 10.951], [2.44, 3.885, 1.412], [9.991, 9.987, 5.703], [1.255, 5.407, 9.869], [0.081, 10.996, 8.51], [9.765, 1.789, 6.788], [3.944, 1.389, 5.546], [6.873, 11.314, 5.363], [10.943, 7.885, 9.142], [5.221, 10.714, 8.559], [9.192, 3.984, 4.634], [8.37, 9.725, 8.897]], "La": [[4.463, 8.901, 5.277], [4.657, 1.17, 1.788], [6.589, 3.136, 7.211], [10.405, 5.139, 1.064], [8.049, 6.853, 6.479], [1.155, 8.267, 2.194], [9.888, 1.06, 2.874], [4.604, 5.976, 7.266], [5.997, 3.699, 3.687], [2.668, 5.383, 4.18]], "N": [[11.211, 0.143, 6.496], [4.303, 3.486, 5.704], [7.04, 11.321, 9.377], [3.204, 6.107, 10.005], [10.098, 10.051, 9.919], [5.18, 11.265, 6.545], [11.32, 6.893, 10.925], [1.654, 3.645, 8.619], [8.841, 7.521, 8.72], [8.331, 2.84, 2.984], [10.628, 2.524, 4.963], [9.136, 3.677, 7.287], [5.268, 8.469, 8.426], [2.77, 5.837, 1.697], [2.118, 1.073, 4.642], [6.663, 1.576, 0.536], [5.492, 6.524, 11.346], [9.048, 10.2, 1.435], [1.349, 0.774, 9.892], [7.463, 8.902, 10.595], [0.876, 6.661, 8.119]], "O": [[6.466, 9.63, 4.404], [3.654, 10.294, 9.756], [10.69, 4.541, 9.434], [5.858, 6.981, 5.719], [10.092, 5.771, 5.629], [4.806, 1.276, 9.454], [3.072, 10.996, 1.235], [6.862, 3.169, 9.566], [8.261, 6.071, 11.23], [7.887, 1.45, 6.248], [6.618, 5.624, 8.513], [5.622, 1.227, 4.197], [3.508, 2.974, 11.24], [1.272, 3.581, 3.066], [8.204, 10.044, 6.803], [3.012, 1.649, 7.359], [3.203, 8.472, 0.373], [8.82, 10.984, 4.352], [10.208, 1.198, 8.716], [0.318, 9.754, 4.518], [1.205, 9.375, 9.408], [7.34, 4.556, 5.347], [3.965, 3.245, 2.611], [10.352, 7.542, 2.332], [0.493, 9.949, 0.717], [0.777, 6.844, 4.219], [9.1, 3.408, 0.019], [10.602, 1.054, 0.621], [9.426, 8.128, 4.816], [4.28, 3.82, 8.373], [10.888, 9.102, 7.356], [7.534, 7.286, 2.078], [6.619, 4.375, 1.335], [9.837, 5.236, 3.245], [3.401, 8.782, 3.145], [2.331, 9.809, 6.297], [1.581, 3.899, 5.827], [3.034, 6.985, 5.903], [5.569, 10.221, 1.687], [0.855, 3.978, 0.114]], "Y": [[1.094, 7.971, 6.134], [3.066, 8.216, 9.175], [5.045, 4.406, 10.368], [8.58, 4.69, 9.487], [9.245, 8.039, 0.329], [11.275, 4.666, 7.233], [8.133, 9.004, 3.159], [11.015, 2.422, 10.343], [7.166, 10.705, 0.363]]}}, "run_times": ["melt and quench on the learned potential PET-MAD-S 1.6 (with VASP's single points, to correct its pressure), 6 runs (97 to 104 atoms): 6,064 to 10,354 s each on 4 vCPUs (AMD EPYC).", "r²SCAN+rVV10 relaxation in VASP, 6 runs (97 to 104 atoms): 412 to 1,745 s each on 16 vCPUs (AMD EPYC, Intel Xeon).", "r²SCAN response to a field in VASP, 4 runs (97 to 104 atoms): 1,541 to 4,096 s each on 16 vCPUs (AMD EPYC, Intel Xeon).", "r²SCAN+rVV10 force constants in VASP, 4 runs (97 to 104 atoms): 954 to 1,669 s each on 16 vCPUs (AMD EPYC).", "r²SCAN+rVV10 elastic constants in VASP, 6 runs (97 to 104 atoms): 1,031 to 1,891 s each on 16 vCPUs (AMD EPYC, Intel Xeon).", "HSE06 levels in VASP, 4 runs (97 to 104 atoms): 275 to 507 s each on 16 vCPUs (AMD EPYC, Intel Xeon).", "r²SCAN optical spectrum in VASP, 4 runs (97 to 104 atoms): 1,121 to 1,322 s each on 16 vCPUs (AMD EPYC, Intel Xeon)."]}